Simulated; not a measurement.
{"formula": "In2SnMoO8", "space_group": "Cmmm", "property": "electronic permittivity and Born charges", "method": {"name": "HSE06 perturbation theory, with the ions held, on the structure from r²SCAN", "program": "dft", "known_error": "In our tests of HSE06 on 19 crystals without moments, the electronic permittivity was typically 2% from the measured one, and at worst 35% too low."}, "notes": ["The indices and the reflectance, at normal incidence, hold well below the gap and above the vibrations, and the polarisability is by Clausius and Mossotti's relation. A single permittivity is a mean over directions, and the single index and the reflectance follow from the mean electronic permittivity. The principal indices are listed lowest first, and the birefringence is their spread.", "Tensors have x along a and y in the plane of a and b, and a Born tensor is that of the atom at its site's listed position, with a row for each direction of the field. An element's sites are numbered in the structure's order.", "The values leave out spin–orbit coupling.", "The remaining notes are on the crystal's structure and ground state.", "The gap in r²SCAN is typically 20 to 30% too narrow, by our tests."], "caution": "Some of these results are doubtful; see the notes after them.", "structure": {"cell": {"a": 6.675, "b": 6.934, "c": 6.384}, "sites": [["In", "4k", 0, 0, 0.2518], ["Sn", "2b", 0.5, 0, 0], ["Mo", "2c", 0.5, 0, 0.5], ["O", "4g", 0.2047, 0, 0], ["O", "4h", 0.2141, 0, 0.5], ["O", "8n", 0, 0.317, 0.2717]], "relaxed_in": "r²SCAN", "starting_structure": "a calculated one from the Alexandria database"}, "values": {"electronic_permittivity": 4.88, "refractive_index": 2.21, "principal_refractive_indices": [2.034, 2.253, 2.332], "birefringence": 0.298, "reflectance_below_the_gap": 0.142, "electronic_polarisability_Å3_per_formula_unit": 19.9, "electronic_permittivity_tensor": [[5.08, 0, 0], [0, 4.14, 0], [0, 0, 5.44]], "born_charges_e": [{"site": "In", "mean": 4.03, "tensor": [[4.33, 0, 0], [0, 4.22, 0], [0, 0, 3.54]]}, {"site": "Sn", "mean": 4.29, "tensor": [[3.88, 0, 0], [0, 2.19, 0], [0, 0, 6.79]]}, {"site": "Mo", "mean": 8.17, "tensor": [[8.65, 0, 0], [0, 6.79, 0], [0, 0, 9.08]]}, {"site": "O1", "mean": -2.2, "tensor": [[-2.77, 0, 0], [0, -1.24, 0], [0, 0, -2.6]]}, {"site": "O2", "mean": -2.71, "tensor": [[-5.25, 0, 0], [0, -1.26, 0], [0, 0, -1.62]]}, {"site": "O3", "mean": -2.67, "tensor": [[-1.29, 0, 0], [0, -3.11, -1.08], [0, -1.03, -3.63]]}]}, "ground_state": {"method": "r²SCAN", "program": "dft", "energy_above_hull_meV_per_atom": 84, "magnetic_order": "none"}, "notes_on_the_results": {"notes": ["Where the gap without exact exchange is narrow or closed, as it is here, HSE06's electronic permittivity can be far off.", "The structure's stability wasn't tested in HSE06. In r²SCAN a vibration at Γ is imaginary, at 58i cm⁻¹."]}, "run_times": {"this_property": ["HSE06 single point (12 atoms, 32 k-points): 13 s on 16 vCPUs (Intel Xeon).", "HSE06 DFPT permittivity and Born charges with their ground state (12 atoms, 32 k-points, further k-points of its own for the field's response): 43 s on 16 vCPUs (Intel Xeon).", "Together these used 15 vCPU-minutes."]}}